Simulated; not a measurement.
{"formula": "SrSiO3", "space_group": "P2_12_12_1", "property": "surface energy and band edges", "of": {"face": "(0 0 1)", "termination": "O, with Sr at 0.45 Å beneath it as cut"}, "method": {"name": "r²SCAN on a slab, with HSE06 for the band edges that are marked so", "program": "dft", "known_error": "In our tests on ten faces, ionisation energies were on average 0.4 eV off in HSE06 and 0.8 in r²SCAN, and up to 1.1 and 1.7 too low (MgO), and seven faces' affinities 0.3 and 0.4 eV off on average, and up to 0.9 and 1.2; the surface energy is untested."}, "notes": ["The band edges are the crystal's own, and leave out the face's states in the gap.", "The cut breaks 8.4 Sr–O (2.46 Å) bonds per nm², for the two new faces together.", "The slab is bare and stoichiometric. A learned potential (PET-OMat) chose its cut and starting positions, from which r²SCAN relaxed it, with its middle held. A reconstruction may have been missed.", "The remaining notes are on the crystal's structure and ground state.", "The gap in r²SCAN is typically 20 to 30% too narrow, by our tests."], "caution": "Some of these results are doubtful; see the notes after them.", "values": {"surface_energy_J_per_m2": 0.6, "ionisation_energy_eV": 6.05, "electron_affinity_eV": 0.61, "ionisation_energy_hse06_eV": 6.83, "electron_affinity_hse06_eV": 0.35, "gap_at_face_eV": 4.83, "filled_surface_states_above_valence_top_eV": 0.43, "empty_surface_states_below_conduction_bottom_eV": 0.18, "tensile_surface_stress_averaged_over_directions_N_per_m": 0.7, "outer_atoms_move_out_from_slab_middle_A": {"O": -0.09}}, "structure": {"cell": {"a": 4.415, "b": 5.367, "c": 11.998}, "sites": [["Sr", "4a", 0.2197, 0.1797, 0.3613], ["Si", "4a", 0.1724, 0.8109, 0.5759], ["O", "4a", 0.1947, 0.2812, 0.9521], ["O", "4a", 0.2342, 0.1035, 0.5886], ["O", "4a", 0.2519, 0.6266, 0.6761]], "relaxed_in": "r²SCAN", "starting_structure": "a calculated one from the Open Quantum Materials Database", "slab": {"atoms": 40, "thickness_A": 24.0, "surface_cell": {"a": 4.41, "b": 5.37, "gamma": 90.0}}}, "ground_state": {"method": "r²SCAN", "program": "dft", "energy_above_hull_meV_per_atom": 45, "magnetic_order": "none"}, "notes_on_the_results": {"notes": ["The lowest of the face's empty states lies only 0.79 eV under the vacuum level, and so may reach well outside the face.", "The remaining notes are on the crystal's structure and ground state.", "The crystal lies 45 meV per atom above another structure of this formula, a measured one (COD 2006166) in space group C2/c."]}, "run_times": {"this_property": ["The learned potential PET-OMat, first guess at the structure, which DFT may not use (20 atoms): 10 s on 4 vCPUs (AMD EPYC).", "The learned potential PET-OMat, screening and relaxations of candidate slabs, 3 runs (at most 128 atoms): from 2.5 min (1 face) to 12 min (13 faces) on 16 vCPUs (Intel Xeon), summing to 19 min.", "r²SCAN relaxation in a fixed cell, 5 runs (cell with vacuum): from 10 s (20 atoms, 12 k-points, 6 steps) to 54 s (60 atoms, 8 k-points, 7 steps) on 16 vCPUs, summing to 2.2 min.", "r²SCAN single point, 6 runs: from 18 s (20 atoms, 9 k-points, cell with vacuum) to 68 s (40 atoms, 6 k-points, cell with vacuum) on 4 vCPUs (Intel Xeon), summing to 3.2 min.", "r²SCAN single point, 4 runs (cell with vacuum): from 24 s (40 atoms, 20 k-points) to 36 s (60 atoms, 10 k-points) on 16 vCPUs (Intel Xeon), summing to 1.9 min.", "r²SCAN single point with band energies, 2 runs (cell with vacuum): 75 s (40 atoms, 20 k-points, bands at 33 k-points) and 99 s (60 atoms, 10 k-points, bands at 21 k-points) on 16 vCPUs (Intel Xeon).", "r²SCAN single point with band energies (20 atoms, 30 k-points, bands at 1 k-point): 20 s on 4 vCPUs (Intel Xeon).", "HSE06 single point with band energies (20 atoms, 30 k-points, bands at 2 k-points): 23 s on 16 vCPUs (Intel Xeon).", "HSE06 single point, 2 runs (cell with vacuum): 31 s (20 atoms, 9 k-points) and 69 s (40 atoms, 6 k-points) on 16 vCPUs (Intel Xeon).", "Together these used 7.6 vCPU-hours.", "These runs were for 3 cuts of its faces together."]}}